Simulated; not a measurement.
{"formula": "Ti3CuAl2C", "space_group": "Fd-3m", "property": "relaxed structure and formation energy", "method": {"name": "r²SCAN", "program": "dft", "known_error": "On alloys and other crystals with few anions or none in our tests, it missed measured formation enthalpies by 0.05 eV per atom and volumes by 1.5% on average. Its competing phases and elements may have used any of our builds. Put on one zero, their energies agreed within 0.13 meV per atom in nine of ten, but about one magnetic run in fifty ended in another state."}, "notes": ["A learned potential took the relaxation's first steps, and DFT finished it. No distortion of lower symmetry was looked for, except any that an order of spins or orbitals brings, so the crystal may be unstable against one.", "The hull is built from a list of measured and predicted phases of these elements, in the same method. Most of those were relaxed by a learned potential and then loosely by DFT, which in a few left the potential's cell as it was.", "In our tests the cohesive energies of 22 transition metals missed by 0.4 eV per atom on average, and a compound carries its elements' errors in proportion.", "The states at the Fermi level are averaged over about 0.1 eV.", "Our list of phases has no other structure of this formula, so none was compared."], "values": {"formation_energy_eV_per_atom": -0.644, "energy_above_hull_meV_per_atom": 0, "cohesive_energy_eV_per_atom": 5.32, "band_gap_eV": 0.0, "states_at_fermi_level_per_eV_per_atom": 0.46, "unenhanced_sommerfeld_coefficient_mJ_per_K2_per_mol_of_atoms": 1.09, "density_g_per_cm3": 4.78, "volume_Å3_per_atom": 13.55, "magnetic_order": "none", "dimensions_of_bonding": 3, "is_polar": false, "nearest_neighbours_Å": {"Ti–C": 2.14, "Cu–Al": 2.49}, "neighbours": {"Ti": "2 C at 2.14 Å (143° apart), 4 Al (2 at 2.72 and 2 at 2.99 Å), 2 Cu at 2.98 Å and 8 Ti (4 at 3.00 and 4 at 3.06 Å)", "Cu": "6 Al at 2.49 Å and 6 Ti at 2.98 Å [icosahedron]", "Al": "3 Cu at 2.49 Å, 3 Al at 2.71 Å and 6 Ti (3 at 2.72 and 3 at 2.99 Å)", "C": "6 Ti at 2.14 Å [CTi₆ octahedron]"}, "lowest_mixture_of_other_formulas": [{"formula": "Ti2AlC", "space_group": "P6_3/mmc", "share_of_atoms": 0.571, "formation_energy_eV_per_atom": -0.792, "structure_is_from": "the Materials Project"}, {"formula": "TiCuAl", "space_group": "Cmcm", "share_of_atoms": 0.429, "formation_energy_eV_per_atom": -0.401, "structure_is_from": "our own calculations"}], "energy_above_that_mixture_meV_per_atom": -20}, "structure": {"origin_choice": 2, "cell": {"a": 11.492}, "sites": [["Ti", "48f", 0.4403, 0.125, 0.125], ["Cu", "16c", 0, 0, 0], ["Al", "32e", 0.2083, 0.2083, 0.2083], ["C", "16d", 0.5, 0.5, 0.5]], "relaxed_in": "r²SCAN", "before_relaxation": {"source": "a guess, made by putting other elements into another crystal's structure, and relaxing or resizing it with learned potentials", "space_group": "Fd-3m", "origin_choice": 2, "cell": {"a": 11.493}, "sites": [["Ti", "48f", 0.4396, 0.125, 0.125], ["Cu", "16c", 0, 0, 0], ["Al", "32e", 0.2081, 0.2081, 0.2081], ["C", "16d", 0.5, 0.5, 0.5]]}}, "notes_on_the_results": {"notes": ["The formation energy is relative to ω-Ti (lower in r²SCAN than its usual form), fcc Cu, fcc Al and graphite.", "The relaxed crystal is itself among the listed phases, one built by analogy with a form of Ti₃NiAl₂C.", "No lower state came from starting with parallel or opposed spins."]}, "run_times": {"relaxation_and_ground_state": ["The learned potential PET-MAD, first guess at the structure, which DFT may not use (28 atoms): 9 s on 4 vCPUs (AMD EPYC).", "r²SCAN single point, 4 runs (28 atoms): from 11 s (108 k-points, light settings) to 18 s (3×3×3 k-mesh, spin-polarised) on 4 vCPUs (AMD EPYC), summing to 59 s.", "r²SCAN single point, 9 runs (spin-polarised, light settings): from 7 s (28 atoms, 5×5×5 k-mesh) to 48 s (56 atoms, 54 k-points) on 16 vCPUs (AMD EPYC), summing to 2.7 min.", "r²SCAN relaxation (28 atoms, 5×5×5 k-mesh, 4 steps): 10 s on 16 vCPUs (AMD EPYC).", "r²SCAN single point with band energies (28 atoms, 5×5×5 k-mesh, bands at 29 k-points): 12 s on 16 vCPUs (AMD EPYC).", "Together these used 53 vCPU-minutes."]}}